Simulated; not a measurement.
{"formula": "Sr2Ca3Si4", "space_group": "P2_1/c", "property": "relaxed structure and formation energy", "method": {"name": "r²SCAN", "program": "dft", "known_error": "On alloys and other crystals with few anions or none in our tests, it missed measured formation enthalpies by 0.05 eV per atom and volumes by 1.5% on average. Its competing phases and elements may have used any of our builds. Put on one zero, their energies agreed within 0.13 meV per atom in nine of ten, but about one magnetic run in fifty ended in another state."}, "notes": ["A learned potential took the relaxation's first steps, and DFT finished it. No distortion of lower symmetry was looked for, except any that an order of spins or orbitals brings, so the crystal may be unstable against one.", "The hull is built from a list of measured and predicted phases of these elements, in the same method. Most of those were relaxed by a learned potential and then loosely by DFT, which in a few left the potential's cell as it was.", "The states at the Fermi level are averaged over about 0.1 eV.", "A label such as Ca1 counts that element's sites, in the structure's order.", "The formation energy is relative to fcc Sr (ferromagnetic in r²SCAN, unlike the real metal; the moments lower that metal by about 8 meV per Sr atom), fcc Ca and diamond Si.", "Our list of phases has no other structure of this formula, so none was compared."], "caution": "Some of these results are doubtful; see the notes after them.", "structure": {"cell": {"a": 8.206, "b": 8.024, "c": 7.75, "beta": 105.18}, "sites": [["Sr", "4e", 0.3011, 0.1755, 0.4133], ["Ca", "2a", 0, 0, 0], ["Ca", "4e", 0.2559, 0.6825, 0.2497], ["Si", "4e", 0.0031, 0.6065, 0.8936], ["Si", "4e", 0.4276, 0.5266, 0.611]], "relaxed_in": "r²SCAN", "before_relaxation": {"source": "a calculated one from the Alexandria database", "space_group": "P2_1/c", "cell": {"a": 8.178, "b": 8.047, "c": 7.766, "beta": 105.28}, "sites": [["Sr", "4e", 0.3011, 0.1751, 0.4127], ["Ca", "2a", 0, 0, 0], ["Ca", "4e", 0.2554, 0.6834, 0.2498], ["Si", "4e", 0.0028, 0.6068, 0.8928], ["Si", "4e", 0.4271, 0.5268, 0.6112]]}}, "values": {"formation_energy_eV_per_atom": -0.536, "energy_above_hull_meV_per_atom": 39, "cohesive_energy_eV_per_atom": 3.7, "band_gap_eV": 0.0, "states_at_fermi_level_per_eV_per_atom": 0.76, "unenhanced_sommerfeld_coefficient_mJ_per_K2_per_mol_of_atoms": 1.78, "density_g_per_cm3": 2.75, "volume_Å3_per_atom": 27.36, "magnetic_order": "ferromagnetic", "kind_of_order_is_decided_in_this_method": false, "net_moment_μB_per_formula_unit": 0.68, "dimensions_of_bonding": 3, "is_polar": false, "nearest_neighbours_Å": {"Si–Si": 2.37, "Ca–Si": 3.04, "Sr–Si": 3.24}, "neighbours": {"Sr": "7 Si (6 at 3.24 to 3.44 and 1 at 3.96 Å) and 6 Ca at 3.77 to 4.15 Å", "Ca1": "6 Si (2 at 3.16, 2 at 3.27 and 2 at 3.39 Å), 4 Ca (2 at 3.53 and 2 at 3.54 Å) and 4 Sr at 3.77 Å", "Ca2": "6 Si at 3.04 to 3.15 Å, 2 Ca at 3.53 and 3.54 Å and 4 Sr at 3.96 to 4.15 Å [2 more Ca at 4.02 Å]", "Si1": "1 Si at 2.38 Å, 5 Ca at 3.05 to 3.27 Å and 3 Sr (1 at 3.28, 1 at 3.31 and 1 at 3.44 Å)", "Si2": "1 Si at 2.37 Å, 4 Ca at 3.04 to 3.39 Å and 4 Sr (3 at 3.24 to 3.31 and 1 at 3.96 Å)"}, "lowest_mixture_of_other_formulas": [{"formula": "CaSi", "space_group": "Cmcm", "share_of_atoms": 0.444, "formation_energy_eV_per_atom": -0.609, "structure_is_from": "the Materials Project"}, {"formula": "SrCaSi", "space_group": "Pnma", "share_of_atoms": 0.333, "formation_energy_eV_per_atom": -0.547, "structure_is_from": "the Materials Project"}, {"formula": "SrSi", "space_group": "Cmcm", "share_of_atoms": 0.222, "formation_energy_eV_per_atom": -0.547, "structure_is_from": "the Materials Project"}], "energy_above_that_mixture_meV_per_atom": 39}, "notes_on_the_results": {"notes": ["The relaxed crystal is itself among the listed phases, one from Alexandria.", "The magnetic order is undecided, since a rougher run with opposed spins, which are slight within the atomic spheres, ended near or below parallel spins and wasn't followed up. DFT often gives a metal weak moments that the real one lacks, so this one's may not be real."]}, "run_times": {"relaxation_and_ground_state": ["The learned potential PET-MAD, first guess at the structure, which DFT may not use (18 atoms): 12 s on 4 vCPUs (AMD EPYC).", "r²SCAN single point (18 atoms, 3×3×3 k-mesh, spin-polarised): 30 s on 4 vCPUs (AMD EPYC).", "r²SCAN single point, 9 runs: from 5 s (18 atoms, 72 k-points, light settings) to 42 s (18 atoms, 180 k-points, spin-polarised) on 16 vCPUs (AMD EPYC), summing to 3.1 min.", "r²SCAN relaxation, 2 runs (18 atoms, 90 k-points): 19 s (5 steps) and 51 s (spin-polarised, 6 steps) on 16 vCPUs (AMD EPYC).", "r²SCAN single point with band energies (18 atoms, 180 k-points, bands at 154 k-points, spin-polarised): 53 s on 16 vCPUs (AMD EPYC).", "Together these used 86 vCPU-minutes."]}}